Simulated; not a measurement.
{"material": "amorphous SiO₂/largely crystalline HfO₂ with an oxide layer of 75% Dy and 25% Gd", "family": "dipole layers between amorphous silica and largely crystalline hafnia", "design": {"dopant": "Gd", "codopant": "Dy", "share": 75}, "added_cations_1e14_per_cm2": {"Dy": 5.44, "Gd": 1.81}, "method": "Learned potentials made this structure. NEP89 quenched the two films, and PET-MAD relaxed them, and then, with every mass set to 25 u, melted the middle of the stack at 5000 K, held it at 3200 K for 4.5 ps, cooled it to 1400 K in 9 ps and then to 100 K, and relaxed it. r²SCAN in VASP at 420 eV (PAW, Γ point, dipole correction) then relaxed it for up to 12 steps, towards 0.12 eV/Å. Atoms tagged 0 stayed where the potentials put them, and those tagged 2 moved as one body. A threshold shift is the vacuum step of a blank, which is the same stack with a layer of HfO₂, less this stack's. The learned potential is poor for open 4f shells, so it melted Y in place of Dy, and only the DFT relaxation tells the two apart. There Dy is trivalent, with its 4f electrons held in the core, so their levels are left out of the gap. The learned potential is poor for open 4f shells, so it melted Y in place of Gd, and only the DFT relaxation tells the two apart. There Gd is trivalent, with its 4f electrons held in the core, so their levels are left out of the gap. Our DFT code has no PAW file of Eu, Gd or Yb with 4f in the core, so VASP calculated these cells. The undoped ones are our DFT code's.", "check_against_measurements": "This method missed its check: for six elements, differences between mean shifts were 0.32 V off, where 0.25 was allowed and predicting no change gives 0.44. That supports a large change's direction, and not its size. The other quantities are unchecked. Measured with Dy alone, in other stacks: about −0.25 V from a 1 nm cap, of which an unknown share reached the interface (Van Elshocht et al., Journal of Vacuum Science and Technology B 27, 209, 2009). Measured with Gd alone, in other stacks: about −0.35 V from a cap of unknown dose, though +0.11 V without the gate's silicon overlayer (Caraveo-Frescas et al., Applied Physics Letters, 2012).", "limits": "There is no silicon channel, gate metal or fixed charge, and the layer was put at the interface by hand. The potentials have no explicit long-range electrostatics. PET-MAD's energies favour large dipoles more than r²SCAN's do, so it probably exaggerates differences between layers. The slab's free faces can set its gap. The melt's height is fixed by an assumed volume for each oxide, which the added thickness mostly repeats.", "note": "This is one small glass. Its step scatters from glass to glass by 0.6 to 1.2 V, depending on the layer, so only the mean of many is a prediction. A state's shares are of its weight inside VASP's PAW spheres, and another division would give other shares.", "caution": "Some of these results are doubtful; see the notes after them.", "zero_of_the_shifts": "The blank only adds HfO₂ to HfO₂, which should shift nothing, yet its vacuum step lies 0.26 ± 0.05 V from that of the stack with no layer, for an unknown cause. So the zero of these shifts is unsure by about that much, and those from the blank were mostly more negative than the measured ones.", "threshold_shift_of_all_cells_V": {"mean": -0.451, "standard_error": 0.075, "cells": 128, "mean_from_the_stack_with_no_layer": -0.186}, "r2SCAN": {"vacuum_step_hafnia_less_silica_eV": -1.446, "slab_gap_eV": 4.332, "highest_filled_state_shares": {"Si": 0.01, "O": 0.95, "Hf": 0.0, "Gd": 0.02, "Dy": 0.02}, "lowest_empty_state_shares": {"Si": 0.0, "O": 0.15, "Hf": 0.81, "Gd": 0.01, "Dy": 0.04}, "threshold_shift_V": -0.159, "largest_force_left_eV_per_angstrom": 0.323, "dopants": {"Dy": {"effective_coordination_number": 5.16, "oxygen_bond_angstrom": 2.253, "share_of_its_oxygens_on_Si": 0.39, "share_of_its_oxygens_on_Hf": 0.71}, "Gd": {"effective_coordination_number": 4.1, "oxygen_bond_angstrom": 2.228, "share_of_its_oxygens_on_Si": 0.89, "share_of_its_oxygens_on_Hf": 0.22}}, "Si_O_Si_bridges": 40, "oxygens_on_one_Si": 16, "O_O_bonds": 0}, "structure_from_the_learned_potentials": {"cell_angstrom": [10.5, 10.5, 29.0], "elements": "Si Si O O Si O O Si O Si Si Si O O O O Si Si O O O O Si O O O O O Si O Si O O O O O Si O Si O Si O O O O O O O O O Si O Si Si Si Si O Si O O O O O Si Si O O O O O O Si O Hf O Hf O O O O O O O O O Hf O Hf Hf O O O O O O Hf Hf O Hf Hf O O O O O O Hf Hf O Hf Hf Hf O O Hf O Hf O O Hf O Hf O O Hf Hf O Hf O O O O O O Hf O O O O Hf O Hf O O O O O Gd O Dy Dy Dy O O Dy O O Dy Gd O O O Dy O", "tags": "01100001000110100010110101011010010101101011100000010111000111101101010122212111112121121221121211112112222111212221222222221211222111221122111111111111111111111111", "positions_angstrom": [[4.136, 7.156, 6.214], [9.996, 7.193, 12.856], [8.289, 3.674, 11.312], [8.192, 3.64, 8.533], [0.783, 10.255, 5.866], [3.46, 0.611, 8.899], [5.888, 6.121, 8.433], [4.22, 6.362, 11.592], [10.328, 5.417, 7.811], [1.398, 2.364, 6.36], [1.23, 7.497, 5.786], [7.696, 7.91, 14.651], [7.626, 8.34, 10.855], [1.045, 3.868, 5.936], [3.9, 4.996, 10.826], [9.166, 0.664, 8.732], [3.33, 0.616, 7.291], [4.938, 7.411, 8.83], [4.977, 6.326, 12.997], [4.761, 0.127, 6.752], [2.344, 8.997, 14.596], [4.896, 3.453, 15.551], [5.347, 4.935, 7.411], [2.373, 8.863, 10.123], [4.253, 4.158, 8.32], [7.71, 6.294, 14.794], [7.31, 9.97, 6.968], [1.19, 6.558, 9.93], [8.439, 7.087, 10.345], [4.71, 5.647, 6.095], [7.607, 4.153, 9.963], [0.608, 2.029, 7.741], [0.932, 1.259, 5.231], [1.011, 0.447, 9.87], [3.703, 7.352, 7.773], [6.09, 3.642, 10.028], [5.804, 9.42, 7.036], [3.956, 2.521, 10.773], [1.332, 10.175, 15.019], [8.168, 1.87, 6.586], [0.023, 1.531, 9.176], [9.794, 10.191, 6.463], [0.584, 0.496, 13.804], [3.201, 0.292, 11.558], [0.556, 8.155, 12.068], [0.265, 6.257, 5.342], [1.03, 7.616, 7.415], [5.348, 8.243, 5.968], [2.071, 10.156, 6.885], [5.714, 8.797, 8.54], [7.937, 3.423, 6.959], [0.063, 2.776, 10.167], [8.584, 0.428, 7.21], [2.524, 10.491, 10.108], [4.511, 3.791, 9.934], [1.703, 7.707, 11.009], [6.418, 3.913, 6.782], [10.377, 4.962, 6.249], [2.784, 7.264, 5.358], [4.764, 7.382, 10.437], [9.314, 6.403, 11.59], [7.675, 5.764, 9.916], [10.05, 2.91, 13.636], [0.256, 6.779, 8.58], [4.017, 1.599, 12.152], [2.038, 5.768, 18.216], [2.973, 2.084, 6.662], [9.451, 7.538, 9.146], [0.846, 8.879, 5.015], [2.786, 7.04, 12.03], [8.918, 4.305, 6.004], [9.66, 1.291, 13.701], [3.614, 0.326, 23.921], [10.234, 7.323, 22.457], [6.1, 2.074, 22.157], [8.743, 5.621, 19.808], [6.098, 5.573, 22.164], [4.728, 7.364, 20.236], [9.489, 1.405, 17.944], [6.953, 1.898, 19.087], [9.958, 8.959, 18.328], [9.644, 0.317, 20.358], [0.849, 9.072, 22.165], [2.188, 0.743, 15.952], [0.846, 5.574, 22.17], [0.86, 7.391, 18.704], [4.556, 2.166, 18.226], [2.321, 2.074, 23.549], [0.923, 4.102, 18.337], [8.862, 3.822, 23.926], [8.823, 2.079, 21.961], [4.713, 5.41, 18.415], [2.264, 0.341, 19.876], [3.576, 2.081, 21.965], [7.473, 9.846, 18.565], [10.234, 3.824, 22.454], [3.224, 2.139, 19.82], [10.491, 5.887, 13.683], [6.122, 5.08, 15.504], [8.794, 2.078, 19.755], [6.099, 9.073, 22.162], [4.733, 9.174, 18.184], [10.046, 3.723, 20.003], [3.574, 9.072, 21.968], [3.612, 3.823, 23.923], [8.82, 5.572, 21.969], [2.32, 5.572, 23.554], [3.412, 9.085, 19.801], [1.913, 2.333, 18.148], [8.714, 8.966, 19.852], [2.32, 9.072, 23.552], [8.605, 10.363, 16.719], [8.862, 0.326, 23.916], [8.861, 7.323, 23.927], [7.569, 9.072, 23.55], [10.021, 7.306, 20.35], [10.237, 0.324, 22.448], [6.421, 3.822, 23.975], [3.571, 5.572, 21.967], [7.571, 2.074, 23.546], [3.611, 7.322, 23.922], [4.987, 0.324, 22.451], [6.424, 0.325, 23.975], [1.171, 3.822, 23.981], [3.381, 5.655, 19.883], [7.569, 5.572, 23.552], [7.496, 4.114, 19.887], [5.916, 3.742, 18.704], [1.174, 0.324, 23.975], [1.171, 7.325, 23.985], [6.421, 7.324, 23.978], [0.066, 9.875, 16.046], [2.178, 7.362, 20.22], [2.116, 8.828, 18.16], [4.983, 3.823, 22.45], [8.823, 9.07, 21.967], [4.733, 3.771, 20.361], [9.958, 5.703, 18.192], [0.849, 2.075, 22.162], [4.984, 7.321, 22.451], [5.123, 6.846, 15.903], [5.734, 0.43, 18.346], [7.495, 3.71, 14.796], [2.219, 3.947, 20.018], [6.568, 0.679, 16.482], [6.44, 8.708, 13.899], [7.885, 8.567, 16.108], [7.176, 9.935, 12.123], [4.796, 0.314, 20.269], [6.403, 1.91, 14.685], [9.503, 4.559, 15.15], [5.838, 7.273, 18.088], [0.829, 3.905, 16.264], [8.656, 1.042, 15.005], [10.232, 4.077, 11.744], [6.914, 4.95, 17.29], [8.974, 8.215, 13.62], [2.728, 2.754, 15.534], [4.252, 7.959, 14.307], [8.737, 0.78, 12.487], [5.535, 1.05, 12.61], [3.351, 2.269, 13.459], [1.054, 0.286, 17.974], [7.583, 7.212, 19.464]]}, "structure_after_r2SCAN": {"cell_angstrom": [10.5, 10.5, 29.0], "elements": "Si Si O O Si O O Si O Si Si Si O O O O Si Si O O O O Si O O O O O Si O Si O O O O O Si O Si O Si O O O O O O O O O Si O Si Si Si Si O Si O O O O O Si Si O O O O O O Si O Hf O Hf O O O O O O O O O Hf O Hf Hf O O O O O O Hf Hf O Hf Hf O O O O O O Hf Hf O Hf Hf Hf O O Hf O Hf O O Hf O Hf O O Hf Hf O Hf O O O O O O Hf O O O O Hf O Hf O O O O O Gd O Dy Dy Dy O O Dy O O Dy Gd O O O Dy O", "tags": "01100001000110100010110101011010010101101011100000010111000111101101010122212111112121121221121211112112222111212221222222221211222111221122111111111111111111111111", "positions_angstrom": [[4.136, 7.156, 6.214], [9.936, 7.495, 12.724], [8.335, 3.896, 11.255], [8.192, 3.64, 8.533], [0.783, 10.255, 5.866], [3.46, 0.611, 8.899], [5.888, 6.121, 8.433], [4.189, 6.302, 11.545], [10.328, 5.417, 7.811], [1.398, 2.364, 6.36], [1.23, 7.497, 5.786], [7.548, 8.241, 14.231], [7.544, 8.467, 10.587], [1.045, 3.868, 5.936], [3.73, 4.974, 10.791], [9.166, 0.664, 8.732], [3.33, 0.616, 7.291], [4.938, 7.411, 8.83], [4.981, 6.2, 12.924], [4.761, 0.127, 6.752], [2.208, 9.3, 14.189], [4.896, 3.888, 15.344], [5.347, 4.935, 7.411], [2.416, 8.876, 10.046], [4.253, 4.158, 8.32], [7.665, 6.639, 14.299], [7.31, 9.97, 6.968], [1.173, 6.54, 9.952], [8.428, 7.237, 10.198], [4.71, 5.647, 6.095], [7.614, 4.286, 9.91], [0.608, 2.029, 7.741], [0.932, 1.259, 5.231], [1.024, 0.507, 9.91], [3.703, 7.352, 7.773], [6.07, 3.876, 10.111], [5.804, 9.42, 7.036], [3.934, 2.524, 10.638], [1.252, 10.52, 14.598], [8.168, 1.87, 6.586], [0.014, 1.57, 9.196], [9.794, 10.191, 6.463], [0.649, 0.9, 13.365], [3.269, 0.285, 11.534], [0.573, 8.337, 11.914], [0.265, 6.257, 5.342], [1.03, 7.616, 7.415], [5.348, 8.243, 5.968], [2.071, 10.156, 6.885], [5.714, 8.797, 8.54], [7.937, 3.423, 6.959], [0.098, 2.898, 10.076], [8.584, 0.428, 7.21], [2.527, 10.507, 10.096], [4.49, 3.838, 9.911], [1.719, 7.758, 10.952], [6.418, 3.913, 6.782], [10.377, 4.962, 6.249], [2.784, 7.264, 5.358], [4.764, 7.33, 10.43], [9.247, 6.638, 11.507], [7.831, 5.864, 9.686], [10.023, 3.242, 13.326], [0.256, 6.779, 8.58], [4.17, 1.592, 11.966], [1.882, 6.105, 17.589], [2.973, 2.084, 6.662], [9.529, 7.676, 9.078], [0.846, 8.879, 5.015], [2.808, 7.102, 11.997], [8.918, 4.305, 6.004], [9.695, 1.623, 13.15], [3.472, 0.66, 23.205], [10.092, 7.657, 21.742], [5.958, 2.408, 21.442], [8.551, 5.95, 19.101], [5.956, 5.907, 21.449], [4.586, 7.703, 19.562], [9.239, 1.811, 17.267], [6.723, 2.276, 18.358], [9.783, 9.269, 17.676], [9.54, 0.687, 19.626], [0.707, 9.406, 21.45], [2.096, 0.992, 15.616], [0.705, 5.908, 21.455], [0.717, 7.722, 18.033], [4.293, 2.454, 17.465], [2.179, 2.408, 22.834], [0.767, 4.448, 17.8], [8.721, 4.156, 23.21], [8.682, 2.413, 21.246], [4.561, 5.772, 17.74], [2.148, 0.662, 19.289], [3.434, 2.415, 21.25], [7.3, 10.235, 17.996], [10.092, 4.158, 21.739], [3.104, 2.472, 19.183], [10.45, 6.299, 13.656], [5.996, 5.493, 14.826], [8.548, 2.46, 19.08], [5.957, 9.407, 21.446], [4.572, 9.509, 17.522], [9.866, 4.057, 19.392], [3.433, 9.406, 21.253], [3.47, 4.157, 23.208], [8.679, 5.907, 21.254], [2.178, 5.906, 22.838], [3.256, 9.413, 19.118], [1.727, 2.646, 17.64], [8.566, 9.299, 19.182], [2.178, 9.406, 22.837], [8.449, 10.729, 16.092], [8.721, 0.66, 23.2], [8.719, 7.657, 23.212], [7.427, 9.406, 22.834], [9.891, 7.61, 19.651], [10.095, 0.658, 21.733], [6.28, 4.156, 23.26], [3.43, 5.907, 21.252], [7.429, 2.408, 22.83], [3.469, 7.657, 23.207], [4.845, 0.658, 21.736], [6.282, 0.659, 23.26], [1.03, 4.156, 23.266], [3.246, 6.004, 19.199], [7.427, 5.906, 22.837], [7.343, 4.424, 19.118], [5.744, 4.106, 17.868], [1.032, 0.658, 23.26], [1.029, 7.66, 23.27], [6.279, 7.658, 23.262], [-0.107, 10.267, 15.499], [2.043, 7.702, 19.541], [1.919, 9.199, 17.546], [4.841, 4.157, 21.734], [8.681, 9.404, 21.252], [4.624, 4.071, 19.616], [9.79, 5.986, 17.492], [0.707, 2.409, 21.446], [4.842, 7.655, 21.736], [5.067, 7.263, 15.386], [5.565, 0.753, 17.685], [7.368, 4.062, 14.28], [2.102, 4.3, 19.401], [6.444, 1.003, 15.858], [6.327, 8.984, 13.434], [7.691, 8.884, 15.698], [7.452, 10.223, 11.775], [4.66, 0.678, 19.583], [6.199, 2.292, 14.16], [9.355, 4.875, 14.875], [5.751, 7.629, 17.467], [0.786, 4.158, 15.811], [8.48, 1.203, 14.246], [10.301, 4.371, 11.49], [6.847, 5.428, 16.685], [8.88, 8.635, 13.272], [2.783, 2.974, 15.53], [4.117, 8.336, 13.829], [9.077, 1.097, 11.772], [5.751, 1.175, 12.134], [3.838, 2.256, 13.399], [0.792, 0.624, 17.53], [7.451, 7.573, 18.868]]}, "notes_on_the_results": {"known_limit": "Where our DFT code holds a lanthanide's 4f shell in the core, it uses pslibrary's PAW files with an added f projector. That projector was set by agreement with VASP, so a repeat in VASP isn't wholly independent. "}, "run_times": ["melt and quench of 2 cells with the learned potential PET-MAD, 64 runs (164 atoms): 3,601 to 6,739 s each on 4 vCPUs (AMD EPYC).", "r²SCAN relaxation in VASP, 128 runs (164 atoms): 1,107 to 6,938 s each on 16 vCPUs (AMD EPYC, Intel Xeon).", "HSE06 single point in VASP, 4 runs (164 atoms): 1,391 to 2,169 s each on 16 vCPUs (AMD EPYC, Intel Xeon)."]}